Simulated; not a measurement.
{"formula": "K2LiAlF6", "space_group": "R-3m", "property": "surface energy and band edges", "of": {"face": "(0 0 0 1)", "terminations": ["half a plane of Li, with K at 0.50 Å beneath it as cut", "half a plane of Li, with KF3 at 1.57 Å beneath it as cut"]}, "method": {"name": "r²SCAN on a slab, with HSE06 for the band edges that are marked so", "program": "dft", "known_error": "In our tests on ten faces, ionisation energies were on average 0.4 eV off in HSE06 and 0.8 in r²SCAN, and up to 1.1 and 1.7 too low (MgO), and seven faces' affinities 0.3 and 0.4 eV off on average, and up to 0.9 and 1.2; the surface energy is untested."}, "notes": ["The band edges are the crystal's own, and leave out the face's states in the gap, which either side may hold.", "The cut leaves half of one plane on each side, and a face that ends in a whole plane can have very different values.", "The cut breaks 22.2 K–F (2.73 to 2.88 Å) and 11.1 Li–F (1.94 to 2.13 Å) bonds per nm², for the two new faces together.", "The slab's two sides differ, so its energy and stress are their means, and any pair of numbers is in the order of the terminations.", "The slab is bare and stoichiometric. A learned potential (PET-OMat) chose its cut and starting positions, from which r²SCAN relaxed it, with its middle held. A reconstruction may have been missed.", "The remaining notes are on the crystal's structure and ground state.", "The gap of a halide in r²SCAN is typically 25 to 35% too narrow, by our tests."], "caution": "Some of these results are doubtful; see the notes after them.", "values": {"mean_surface_energy_J_per_m2": 0.58, "ionisation_energy_eV": [7.3, 6.61], "electron_affinity_eV": [-1.3, -1.99], "ionisation_energy_hse06_eV": [8.41, 7.73], "electron_affinity_hse06_eV": [-1.51, -2.19], "filled_surface_states_above_valence_top_eV": 0.48, "mean_tensile_surface_stress_averaged_over_directions_N_per_m": -0.3, "outer_atoms_move_out_from_slab_middle_A": [{"Li": -0.42}, {"Li": -0.31}]}, "structure": {"cell": {"a": 5.588, "c": 27.417}, "sites": [["K", "6c", 0, 0, 0.1276], ["K", "6c", 0, 0, 0.2814], ["Li", "6c", 0, 0, 0.4033], ["Al", "3a", 0, 0, 0], ["Al", "3b", 0, 0, 0.5], ["F", "18h", 0.1493, 0.8507, 0.4606], ["F", "18h", 0.1542, 0.8458, 0.0379]], "relaxed_in": "r²SCAN", "starting_structure": "a measured one from the Crystallography Open Database", "slab": {"atoms": 120, "thickness_A": 27.4, "surface_cell": {"a": 5.59, "b": 9.68, "gamma": 90.0}}}, "ground_state": {"method": "r²SCAN", "program": "dft", "energy_above_hull_meV_per_atom": 5, "magnetic_order": "none"}, "notes_on_the_results": {"notes": ["The slab's lowest empty level lies 2.3 eV below the crystal's conduction band. It isn't counted as a state of the face, since it is bound by under 0.7 eV, if at all, and so probably spreads into the vacuum.", "The gap is wider than any in our tests, so the band edges may be off by more than in those.", "The remaining notes are on the crystal's structure and ground state.", "The crystal lies 5 meV per atom above another structure of this formula, a measured one (COD 6000427) in space group Fm-3m."]}, "run_times": {"this_property": ["The learned potential PET-OMat, first guess at the structure, which DFT may not use (20 atoms): 8 s on 4 vCPUs (AMD EPYC).", "The learned potential PET-OMat, screening and relaxations of candidate slabs, 4 runs: from 60 s (at most 128 atoms, 1 face) to 9.8 min (at most 128 atoms, 14 faces) on 16 vCPUs (AMD EPYC), summing to 17 min.", "r²SCAN relaxation in a fixed cell, 6 runs (cell with vacuum): from 24 s (60 atoms, 6 k-points, 5 steps) to 71 s (120 atoms, 6 k-points, 6 steps) on 16 vCPUs (AMD EPYC), summing to 4.1 min.", "r²SCAN single point, 11 runs: from 11 s (40 atoms, 36 k-points) to 67 s (120 atoms, 12 k-points, cell with vacuum) on 16 vCPUs (AMD EPYC), summing to 6.5 min.", "r²SCAN single point, 2 runs (20 atoms): 14 s (81 k-points) and 18 s (72 k-points) on 4 vCPUs (AMD EPYC).", "r²SCAN single point with band energies, 3 runs (cell with vacuum): from 71 s (100 atoms, 12 k-points, bands at 18 k-points) to 2.0 min (120 atoms, 12 k-points, bands at 18 k-points) on 16 vCPUs (AMD EPYC), summing to 4.8 min.", "r²SCAN single point with band energies, 2 runs (20 atoms, bands at 1 k-point): 6 s (25 k-points) and 7 s (32 k-points) on 4 vCPUs (AMD EPYC).", "HSE06 single point, 4 runs: from 8 s (20 atoms, 25 k-points) to 2.2 min (80 atoms, 6 k-points, cell with vacuum) on 16 vCPUs (AMD EPYC), summing to 4.9 min.", "Together these used 10 vCPU-hours.", "These runs were for 3 cuts of its faces together."]}}